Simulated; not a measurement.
{"formula": "HfTa3Co2", "space_group": "Fmm2", "property": "electric field gradients and quadrupole couplings", "method": {"name": "r²SCAN", "program": "dft", "known_error": "In our tests on 74 crystals, 83 quadrupole couplings of various elements lay typically 10% from the measured ones, and within 25% four times in five, though small ones can be far off."}, "notes": ["The gradients are for atoms at rest. Vzz is the tensor's principal value of largest size. A coupling is the size of eQVzz/h, for the isotope's tabulated quadrupole moment Q (Stone, IAEA, INDC(NDS)-0833, 2021). A site's number counts its element's sites in the structure's order.", "Spin–orbit coupling is left out, which can move the gradients at and beside Hf and Ta. In our tests it moved some heavy elements' by next to nothing, and Bi's in Bi₂Se₃ by over half.", "The remaining notes are on the crystal's structure and ground state.", "r²SCAN puts the magnetic metals Cr, Fe and Co too low in energy beside many of their compounds, so one that has been made can seem unstable, most of all where that element is among its competing phases."], "caution": "Some of these results are doubtful; see the notes after them.", "values": {"sites": {"Hf": {"Vzz_1e21_V_per_m2": 20.2, "asymmetry": 0.43, "isotope": "177Hf", "quadrupole_coupling_size_MHz": 1647, "highest_NQR_line_MHz": 346}, "Ta1": {"Vzz_1e21_V_per_m2": 20.7, "asymmetry": 0.97, "isotope": "181Ta", "quadrupole_coupling_size_MHz": 1583, "highest_NQR_line_MHz": 305}, "Ta2": {"Vzz_1e21_V_per_m2": 9.95, "asymmetry": 0.08, "isotope": "181Ta", "quadrupole_coupling_size_MHz": 763, "highest_NQR_line_MHz": 163}, "Co": {"Vzz_1e21_V_per_m2": 1.11, "asymmetry": 0.55, "Vzz_axis": "at 49° to its shortest bond (to Co)", "isotope": "59Co", "quadrupole_coupling_size_MHz": 11.3, "highest_NQR_line_MHz": 2.35}}}, "structure": {"cell": {"a": 5.065, "b": 8.731, "c": 8.555}, "sites": [["Hf", "4a", 0, 0, 0], ["Ta", "4a", 0, 0, 0.3283], ["Ta", "8c", 0, 0.1615, 0.6605], ["Co", "8b", 0.25, 0.25, 0.4092]], "relaxed_in": "r²SCAN", "starting_structure": "a calculated one from the Open Quantum Materials Database"}, "ground_state": {"method": "r²SCAN", "program": "dft", "energy_above_hull_meV_per_atom": 69, "magnetic_order": "none"}, "notes_on_the_results": {"notes": ["By Löwdin's projections, Co's d orbitals hold 7.87 electrons, and dxy + dx²−y² − (dxz + dyz)/2 − dz² is −0.03, with z along the axis of Vzz. These counts move charge from anions to cations, so they compare only between sites with like neighbours, and to about 0.03 electron. A positive imbalance makes Vzz more positive, but uneven p orbitals, which aren't counted, often outweigh it.", "At Hf, Ta1 and Ta2, a coarser mesh of k-points may change the gradient by up to a quarter, or by 0.04 × 10²¹ V/m² where it is small.", "Where the asymmetry is near 1, Vzz's sign and axis say little."]}, "run_times": {"this_property": ["r²SCAN single point with electric field gradients, 2 runs (6 atoms): 21 s (13×13×13 k-mesh) and 24 s (17×17×17 k-mesh) on 16 vCPUs (AMD EPYC).", "r²SCAN single point (6 atoms, 10×10×10 k-mesh): 34 s on 4 vCPUs (AMD EPYC).", "Together these used 14 vCPU-minutes."]}}